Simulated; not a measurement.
{"film": "amorphous SiOCN with 11% H", "gas": "Ar", "method": "Plane-wave PAW DFT in VASP 6.6.1, at Γ, in fixed periodic cells with one neutral molecule or atom of the gas. The learned potential PET-MAD-S 1.6, with D3, proposed the sites and paths, and chose the optimiser's steps. Any structure here was then relaxed on r²SCAN+rVV10's own forces, with a cutoff of 400 eV and VASP's standard PAW datasets for most non-metals. Those settings also gave the vibrations, and leave multiple bonds such as N₂'s about 1% too long. Energies are single points at those structures, with more accurate datasets and a cutoff of 600 eV, in r²SCAN+rVV10, rev-vdW-DF2, PBE0-D3(BJ) and r²SCAN. The last lacks long-range dispersion, and any of them may prefer another site or path than the first's. Spin is assumed to be absent. Energies have no zero-point or thermal term, unless they say so.", "cells": "The film is modelled by 5 periodic cells, with no surface, which were chosen from 12 for a low energy and a wide gap. Each was built from chosen groups, with no dangling bond, by Wooten, Winer and Weaire's bond switching on our own rough springs, at a chosen 2.25 g/cm³, so its chemistry is assumed, and a deposited film has more defects. The learned potential PET-MAD-S 1.6 then relaxed each, with or without a brief anneal, and kept whichever of 40 or more local disturbances lowered it, and r²SCAN+rVV10 relaxed it to zero stress. This case tried 5 of them, with their atoms relaxed again in VASP.", "check_against_measurements": "This case has no verdict of its own. r²SCAN+rVV10's medians, with zero-point energy, were compared with measurements by marks that were set beforehand. For He, Ne, H₂, O₂, Ar and N₂ in plain, melt-quenched amorphous SiO₂ they're 0.07 eV from silica glass's heats of solution on average, and five bind too strongly. That passes the mark of 0.1 eV, but is 64% of their mean size, so it shows little more than that they're small. SiO₂ of ordinary density that was built by bond switching does the same.", "known_errors": "These are in r²SCAN+rVV10, with percentages of the values' mean size. A case's cells scatter by 0.12 eV (33%) on average, as a standard deviation, so a median of five is itself rough. In cells of 22 films, nearly all of light elements, eight k-points, relaxing at the final settings, or single points in a second code (our DFT code) each moved the value by at most 0.006 eV (under 2%) on average, as did eight copies of the cell with one molecule, in the learned potential. A harder search from another seed found a site more than 0.05 eV lower in 1 of 30 cells, by 0.38 eV (57% of that one).", "film_alone": {"atoms_in_a_cell": {"Si": 40, "O": 40, "N": 18, "C": 10, "H": 14}, "density_g_per_cm3": 2.34, "median_gap_at_Γ_eV": {"r²SCAN+rVV10": 4.68, "rev-vdW-DF2": 4.05, "PBE0-D3(BJ)": 6.46, "r²SCAN": 4.78}}, "definitions": "A cell's energy of solution is that of moving one molecule or atom from the vacuum to the lowest site found in that cell, and is negative where it binds. The gas has to stay whole, with no new covalent bond, though it may bind to a metal's ion, and H₂O, NH₃, HF and H₂ to any cation. The potential relaxed it from dozens of starts in each cell, and r²SCAN+rVV10 from the lowest few of those. A real film also has rare sites that cells so small lack, which could hold the first of a gas more tightly. The gas's vibrations are harmonic, with the film held. One whose force constant is negative or under 0.05 eV/Å² is listed as soft, and is raised to that wherever it's used. The film's strain energy is that of its atoms as they stand, with the gas taken away, minus the relaxed film's. Two of the film's atoms count as bonded up to 0.33 Å beyond their covalent radii's sum, but not a metal to a metal, Si or Ge, nor two cations that only share an edge. A bond is listed as broken or made only if their distance also changes by more than 0.5 Å.", "cells_with_a_value": 5, "median_energy_of_solution_eV": {"r²SCAN+rVV10": -0.28, "rev-vdW-DF2": -0.27, "PBE0-D3(BJ)": -0.27, "r²SCAN": -0.09}, "methods_with_dispersion_agree": {"on_the_sign": true, "spread_eV": 0.01, "as_a_percent_of_r²SCAN+rVV10's": 4}, "r²SCAN+rVV10's_median_with_the_gas's_zero-point_energy_eV": -0.27, "by_cell": {"cell 1": {"energy_above_the_free_gas_eV": {"r²SCAN+rVV10": -0.26, "rev-vdW-DF2": -0.23, "PBE0-D3(BJ)": -0.23, "r²SCAN": -0.05}, "r²SCAN+rVV10": {"zero-point_energy_above_the_free_gas's_eV": 0.01, "gas's_wavenumbers_per_cm": [30, 50, 80], "nearest_contacts_Å": "Ar···H 2.86, Ar···H 2.94, Ar···O 3.19, Ar···O 3.20, Ar···O 3.35, Ar···O 3.38", "gas's_Bader_charge": 0.0, "from_its_centre_to_the_untouched_film's_nearest_atom_Å": 2.87, "film's_largest_move_Å": "H 0.03", "film's_strain_energy_eV": 0.0, "film's_bonds_changed": "none", "film's_atoms_within_4_Å_of_that_centre": "H -0.54 2.68 0.86; H -2.67 0.87 -0.87; O 1.68 2.34 -1.38; O -0.79 -2.91 1.09; O -1.67 -2.60 -1.30; O 3.32 0.50 -0.43; O -2.26 -0.54 -2.62; N -1.40 2.97 1.31; Si -0.12 -2.67 2.53; O 2.99 -2.17 0.18; O -0.98 -1.47 3.28; N 1.56 -2.26 2.51; O 0.02 -1.47 -3.47; C -3.41 1.69 -0.86; Si 3.25 2.03 -0.98; Si -1.52 -3.68 -0.12; Si -1.15 -0.37 -3.81"}}, "cell 2": {"energy_above_the_free_gas_eV": {"r²SCAN+rVV10": -0.28, "rev-vdW-DF2": -0.27, "PBE0-D3(BJ)": -0.27, "r²SCAN": -0.08}, "r²SCAN+rVV10": {"zero-point_energy_above_the_free_gas's_eV": 0.01, "gas's_wavenumbers_per_cm": [30, 40, 70], "nearest_contacts_Å": "Ar···H 2.78, Ar···H 2.88, Ar···H 2.92, Ar···O 3.27, Ar···O 3.54, Ar···N 3.54", "gas's_Bader_charge": 0.0, "from_its_centre_to_the_untouched_film's_nearest_atom_Å": 2.78, "film's_largest_move_Å": "H 0.03", "film's_strain_energy_eV": 0.0, "film's_bonds_changed": "none", "film's_atoms_within_4_Å_of_that_centre": "H 2.51 -0.28 -1.16; H 0.88 -2.73 0.31; H -0.69 1.56 -2.37; O -3.11 -0.03 -0.99; O -0.23 -0.77 3.44; N 2.27 -1.02 2.52; Si 1.23 -0.05 3.48; H 3.03 -0.54 2.04; N 0.56 -3.67 0.10; C -1.55 1.49 -3.05; O 0.08 -0.40 -3.74; N 0.99 1.65 3.25; N 3.36 -0.42 -1.70; Si -2.86 0.30 -2.56; O -3.26 1.96 1.21"}}, "cell 3": {"energy_above_the_free_gas_eV": {"r²SCAN+rVV10": -0.28, "rev-vdW-DF2": -0.28, "PBE0-D3(BJ)": -0.27, "r²SCAN": -0.09}, "r²SCAN+rVV10": {"zero-point_energy_above_the_free_gas's_eV": 0.01, "gas's_wavenumbers_per_cm": [20, 40, 50], "nearest_contacts_Å": "Ar···H 2.83, Ar···H 3.08, Ar···O 3.31, Ar···O 3.55, Ar···O 3.62, Ar···O 3.64", "gas's_Bader_charge": 0.0, "from_its_centre_to_the_untouched_film's_nearest_atom_Å": 2.83, "film's_largest_move_Å": "H 0.01", "film's_strain_energy_eV": 0.0, "film's_bonds_changed": "none", "film's_atoms_within_4_Å_of_that_centre": "H -0.87 0.37 2.67; H -0.40 3.04 0.30; O 3.31 0.07 0.01; O -3.55 -0.04 -0.19; O -0.29 -0.34 -3.59; O -0.16 2.28 -2.83; O 0.01 -2.52 2.64; O 2.76 -2.06 -1.35; N -0.96 -0.09 3.57; O 1.77 -3.15 0.82; O 1.73 3.38 -1.16; C -0.81 3.90 -0.27"}}, "cell 4": {"energy_above_the_free_gas_eV": {"r²SCAN+rVV10": -0.27, "rev-vdW-DF2": -0.24, "PBE0-D3(BJ)": -0.25, "r²SCAN": -0.09}, "r²SCAN+rVV10": {"zero-point_energy_above_the_free_gas's_eV": 0.01, "gas's_wavenumbers_per_cm": ["soft", 40, 70], "nearest_contacts_Å": "Ar···H 2.73, Ar···O 3.31, Ar···O 3.38, Ar···H 3.42, Ar···O 3.47, Ar···H 3.50", "gas's_Bader_charge": -0.01, "from_its_centre_to_the_untouched_film's_nearest_atom_Å": 2.72, "film's_largest_move_Å": "H 0.97", "film's_strain_energy_eV": -0.01, "film's_bonds_changed": "none", "film's_atoms_within_4_Å_of_that_centre": "H 1.73 2.10 0.21; O -2.47 -2.20 0.07; O -0.98 -1.92 2.60; H -3.19 1.11 0.57; O 1.96 -1.91 2.14; H -3.03 1.27 -1.19; N 3.47 -0.65 0.32; N 2.72 2.28 0.33; H -1.74 0.28 -3.19; C -3.57 0.75 -0.39; Si -3.60 -1.10 -0.41; N -1.33 -2.89 -2.09; Si 3.60 0.97 1.08; O 2.96 0.69 2.55"}}, "cell 5": {"energy_above_the_free_gas_eV": {"r²SCAN+rVV10": -0.28, "rev-vdW-DF2": -0.27, "PBE0-D3(BJ)": -0.27, "r²SCAN": -0.09}, "r²SCAN+rVV10": {"zero-point_energy_above_the_free_gas's_eV": 0.01, "gas's_wavenumbers_per_cm": ["soft", 40, 50], "nearest_contacts_Å": "Ar···H 2.90, Ar···O 3.44, Ar···N 3.60, Ar···N 3.62, Ar···N 3.70, Ar···O 3.71", "gas's_Bader_charge": -0.01, "from_its_centre_to_the_untouched_film's_nearest_atom_Å": 2.91, "film's_largest_move_Å": "H 0.03", "film's_strain_energy_eV": 0.0, "film's_bonds_changed": "none", "film's_atoms_within_4_Å_of_that_centre": "H -0.50 2.79 0.61; O 2.05 2.04 1.88; N -1.38 -3.32 0.14; N 3.60 0.40 0.11; N 2.76 -1.27 2.11; O -0.12 1.81 3.24; N -1.14 3.35 1.18; O 0.83 -3.46 -1.18; N 2.99 -2.27 -0.41; O 0.36 -1.59 3.41; O 2.69 1.55 -2.17; Si 3.71 -1.25 0.72"}}}, "run_times": ["r²SCAN+rVV10 relaxation and vibrations of the free gas, in VASP (1 atoms): 98 s on 16 vCPUs (Intel Xeon).", "single points in r²SCAN+rVV10, then rev-vdW-DF2, then r²SCAN, then PBE0-D3(BJ), in VASP, 16 runs (1 to 123 atoms): 177 to 1,680 s each on 16 vCPUs (AMD EPYC, Intel Xeon).", "r²SCAN+rVV10 relaxation of the film alone, in VASP, 8 runs (122 atoms): 182 to 513 s each on 16 vCPUs (AMD EPYC, Intel Xeon).", "the search for sites and paths with the learned potential PET-MAD-S 1.6, 5 runs (123 atoms): 1,046 to 7,969 s each on 16 vCPUs (AMD EPYC).", "r²SCAN+rVV10 relaxation of the gas at a site, in VASP, 16 runs (123 atoms): 170 to 448 s each on 16 vCPUs (AMD EPYC, Intel Xeon).", "r²SCAN+rVV10 search for the saddle at a top, in VASP, 11 runs (123 atoms): 361 to 659 s each on 16 vCPUs (AMD EPYC, Intel Xeon).", "r²SCAN+rVV10 relaxations from both sides of the highest top, in VASP, 5 runs (123 atoms): 1,216 to 2,482 s each on 16 vCPUs (AMD EPYC, Intel Xeon).", "single points in r²SCAN+rVV10, in VASP, 10 runs (122 atoms): 255 to 356 s each on 16 vCPUs (AMD EPYC, Intel Xeon).", "r²SCAN+rVV10 vibrations of the gas in the held film, in VASP, 10 runs (123 atoms): 396 to 577 s each on 16 vCPUs (AMD EPYC, Intel Xeon)."]}